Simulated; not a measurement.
{"material": "amorphous SiO₂/largely crystalline HfO₂ with an oxide layer of 75% Rb and 25% Y", "family": "dipole layers between amorphous silica and largely crystalline hafnia", "design": {"dopant": "Rb", "codopant": "Y", "share": 25}, "added_cations_1e14_per_cm2": {"Rb": 5.44, "Y": 1.81}, "method": "Learned potentials made this structure. NEP89 quenched the two films, and PET-MAD relaxed them, and then, with every mass set to 25 u, melted the middle of the stack at 5000 K, held it at 3200 K for 4.5 ps, cooled it to 1400 K in 9 ps and then to 100 K, and relaxed it. r²SCAN at 500 eV (PAW, Γ point, dipole correction) then relaxed it for up to 12 steps, towards 0.12 eV/Å. Atoms tagged 0 stayed where the potentials put them, and those tagged 2 moved as one body. The undoped stacks' and crystalline oxides' values were calculated beforehand in the DFT code, with the same PAW files. A threshold shift is the vacuum step of a blank, which is the same stack with a layer of HfO₂, less this stack's.", "check_against_measurements": "This method missed its check: for six elements, differences between mean shifts were 0.32 V off, where 0.25 was allowed and predicting no change gives 0.44. That supports a large change's direction, and not its size. The other quantities are unchecked. No measured shift was compared for Rb. Measured with Y alone, in other stacks: −0.14 V for 0.1 nm of its oxide, and −0.22 V for 0.7 nm (Zheng et al., IEEE Transactions on Electron Devices, 2022).", "limits": "There is no silicon channel, gate metal or fixed charge, and the layer was put at the interface by hand. The potentials have no explicit long-range electrostatics. PET-MAD's energies favour large dipoles more than r²SCAN's do, so it probably exaggerates differences between layers. The slab's free faces can set its gap. The melt's height is fixed by an assumed volume for each oxide, which the added thickness mostly repeats.", "note": "This is one small glass. Its step scatters from glass to glass by 0.6 to 1.2 V, depending on the layer, so only the mean of many is a prediction. A state's shares are as the DFT code divides it among the atoms, and another division would give other shares.", "zero_of_the_shifts": "The blank only adds HfO₂ to HfO₂, which should shift nothing, yet its vacuum step lies 0.26 ± 0.05 V from that of the stack with no layer, for an unknown cause. So the zero of these shifts is unsure by about that much, and those from the blank were mostly more negative than the measured ones.", "threshold_shift_of_all_cells_V": {"mean": -1.668, "standard_error": 0.107, "cells": 122, "mean_from_the_stack_with_no_layer": -1.406}, "r2SCAN": {"vacuum_step_hafnia_less_silica_eV": 1.848, "slab_gap_eV": 2.364, "highest_filled_state_shares": {"O": 0.93, "Si": 0.0, "Hf": 0.04, "Rb": 0.03, "Y": 0.01}, "lowest_empty_state_shares": {"O": 0.72, "Si": 0.25, "Hf": 0.0, "Rb": 0.03, "Y": 0.0}, "threshold_shift_V": -3.772, "largest_force_left_eV_per_angstrom": 0.373, "dopants": {"Rb": {"effective_coordination_number": 5.11, "oxygen_bond_angstrom": 2.833, "share_of_its_oxygens_on_Si": 0.67, "share_of_its_oxygens_on_Hf": 0.33}, "Y": {"effective_coordination_number": 5.82, "oxygen_bond_angstrom": 2.295, "share_of_its_oxygens_on_Si": 0.25, "share_of_its_oxygens_on_Hf": 0.75}}, "Si_O_Si_bridges": 46, "oxygens_on_one_Si": 4, "O_O_bonds": 0}, "structure_from_the_learned_potentials": {"cell_angstrom": [10.5, 10.5, 29.0], "elements": "O O O O O Si O Si O O O O Si O Si O Si O Si O O O O Si O Si Si Si O Si O O O Si O Si Si O Si Si O O Si O O Si O Si O O O O O O O Si Si O O O O Si O O O O O O Si O O Si O O O O Hf O Hf Hf Hf Hf O O O O O O O Hf O O O O O O Hf O Hf Hf O O O O O O Hf O O O O Hf O Hf O O O Hf O Hf O O O O Hf O O O O O Hf Hf Hf O O Hf Hf O O Hf O Hf Hf Hf Rb Y O Rb Rb O Rb O O Rb O Rb O Y", "tags": "11101000101010011001111111101001000111111101001000110011101000000100001011211122222121222121112122121111212211212121222222112212221211111211211211111111111111", "positions_angstrom": [[4.765, 1.412, 10.461], [2.311, 7.791, 9.801], [5.805, 5.761, 11.413], [7.817, 4.798, 7.887], [10.352, 4.212, 12.135], [1.522, 1.25, 6.136], [5.402, 3.393, 7.63], [4.64, 0.647, 6.267], [5.705, 10.349, 12.372], [2.52, 8.545, 5.316], [4.159, 4.714, 9.65], [1.077, 5.396, 6.617], [4.641, 0.226, 9.36], [9.558, 6.74, 7.848], [8.636, 4.002, 6.73], [9.601, 0.893, 9.291], [1.955, 7.337, 11.306], [3.071, 0.876, 6.022], [10.462, 2.067, 8.489], [3.202, 6.329, 11.646], [1.849, 8.39, 12.514], [7.543, 6.722, 9.636], [6.486, 2.393, 12.302], [9.836, 5.527, 11.394], [10.451, 9.817, 11.607], [0.568, 9.329, 13.136], [5.278, 1.443, 12.085], [1.106, 8.886, 6.033], [8.424, 6.058, 12.025], [4.436, 5.568, 5.635], [0.708, 10.421, 5.573], [0.613, 2.872, 9.803], [4.964, 9.688, 5.633], [10.241, 6.297, 6.428], [1.336, 2.779, 5.53], [6.572, 9.606, 11.232], [4.288, 5.219, 11.177], [9.746, 1.773, 11.729], [3.159, 3.023, 13.076], [9.49, 0.393, 10.891], [0.509, 6.597, 11.28], [9.462, 5.006, 9.895], [2.011, 4.146, 6.163], [7.957, 10.395, 10.978], [1.316, 8.785, 7.66], [4.153, 4.334, 8.114], [1.78, 2.618, 12.272], [5.995, 3.208, 6.105], [0.04, 7.7, 5.65], [4.352, 5.691, 7.255], [9.997, 8.546, 14.058], [1.19, 10.425, 14.13], [7.597, 3.036, 6.0], [9.241, 5.176, 5.761], [3.124, 10.157, 9.28], [0.436, 2.847, 11.44], [7.132, 6.652, 11.206], [9.753, 3.099, 7.472], [6.848, 8.116, 11.785], [5.626, 4.54, 5.241], [3.855, 8.33, 7.555], [4.02, 8.399, 5.925], [4.667, 7.1, 5.189], [5.421, 1.825, 5.501], [1.115, 1.322, 7.681], [5.711, 9.579, 9.847], [2.792, 3.655, 7.516], [5.012, 0.698, 7.851], [2.661, 8.774, 8.577], [3.067, 4.83, 5.121], [4.039, 3.946, 12.067], [8.626, 5.834, 8.816], [5.506, 5.721, 16.53], [4.544, 2.861, 18.718], [2.195, 1.974, 23.878], [5.749, 8.187, 19.959], [3.971, 9.24, 19.71], [5.732, 0.274, 20.211], [7.445, 8.372, 23.451], [2.193, 5.785, 22.356], [0.444, 8.373, 23.454], [0.445, 3.121, 23.453], [7.445, 6.898, 22.063], [3.96, 0.112, 18.233], [0.444, 9.623, 21.869], [1.972, 7.957, 16.34], [0.445, 1.65, 22.063], [5.696, 7.226, 23.877], [0.445, 4.373, 21.871], [5.835, 6.624, 18.243], [9.192, 9.666, 23.824], [2.102, 8.236, 19.652], [2.196, 3.024, 19.943], [3.177, 5.14, 17.902], [9.194, 1.974, 23.877], [7.41, 0.052, 18.147], [3.945, 8.371, 23.454], [7.444, 1.649, 22.063], [5.754, 1.274, 18.207], [5.694, 5.785, 22.355], [7.739, 5.379, 18.216], [2.689, 2.129, 16.727], [5.56, 1.86, 16.338], [5.645, 5.294, 19.952], [2.194, 7.225, 23.879], [2.11, 5.584, 20.265], [5.693, 0.536, 22.353], [9.194, 7.224, 23.879], [7.363, 2.583, 18.494], [9.147, 8.232, 20.133], [3.942, 4.371, 21.872], [0.443, 9.412, 19.738], [7.444, 9.622, 21.867], [2.07, 6.972, 18.022], [3.942, 9.621, 21.87], [0.797, 0.122, 18.154], [2.192, 9.666, 23.827], [2.194, 0.536, 22.354], [0.445, 6.899, 22.064], [9.194, 0.537, 22.352], [5.694, 1.976, 23.878], [5.694, 4.417, 23.829], [3.997, 1.623, 13.083], [9.221, 5.525, 20.286], [7.444, 3.121, 23.454], [3.944, 1.649, 22.064], [9.262, 0.282, 20.082], [3.944, 6.898, 22.067], [7.442, 4.372, 21.87], [2.191, 4.416, 23.83], [7.627, 4.135, 19.745], [9.195, 5.786, 22.354], [7.387, 9.329, 19.733], [9.272, 3.038, 20.021], [0.39, 2.677, 18.215], [2.234, 1.542, 18.514], [3.695, 4.39, 19.731], [9.194, 4.415, 23.827], [2.212, 0.21, 20.274], [9.174, 1.468, 18.379], [5.695, 9.667, 23.826], [0.466, 4.154, 19.683], [9.179, 6.818, 18.7], [3.944, 3.121, 23.455], [0.496, 3.093, 15.486], [0.322, 9.593, 16.125], [9.466, 0.861, 16.495], [7.605, 1.269, 14.594], [7.913, 6.89, 15.151], [4.073, 7.682, 18.211], [7.228, 2.825, 9.869], [3.055, 3.786, 14.457], [7.475, 7.857, 18.042], [3.762, 10.398, 15.319], [0.342, 5.621, 18.2], [3.546, 6.702, 14.594], [10.485, 8.2, 17.968], [4.254, 3.627, 16.463]]}, "structure_after_r2SCAN": {"cell_angstrom": [10.5, 10.5, 29.0], "elements": "O O O O O Si O Si O O O O Si O Si O Si O Si O O O O Si O Si Si Si O Si O O O Si O Si Si O Si Si O O Si O O Si O Si O O O O O O O Si Si O O O O Si O O O O O O Si O O Si O O O O Hf O Hf Hf Hf Hf O O O O O O O Hf O O O O O O Hf O Hf Hf O O O O O O Hf O O O O Hf O Hf O O O Hf O Hf O O O O Hf O O O O O Hf Hf Hf O O Hf Hf O O Hf O Hf Hf Hf Rb Y O Rb Rb O Rb O O Rb O Rb O Y", "tags": "11101000101010011001111111101001000111111101001000110011101000000100001011211122222121222121112122121111212211212121222222112212221211111211211211111111111111", "positions_angstrom": [[4.835, 1.385, 10.427], [2.358, 7.672, 9.701], [5.978, 5.502, 11.416], [7.817, 4.798, 7.887], [10.169, 4.041, 12.134], [1.522, 1.25, 6.136], [5.402, 3.393, 7.63], [4.64, 0.647, 6.267], [5.615, 10.219, 12.254], [2.52, 8.545, 5.316], [4.211, 4.67, 9.649], [1.077, 5.396, 6.617], [4.637, 0.196, 9.345], [9.558, 6.74, 7.848], [8.636, 4.002, 6.73], [9.539, 0.871, 9.181], [2.122, 7.223, 11.235], [3.071, 0.876, 6.022], [10.462, 2.067, 8.489], [3.489, 6.4, 11.588], [1.931, 8.392, 12.293], [7.54, 6.702, 9.631], [6.471, 2.247, 12.434], [9.929, 5.456, 11.405], [10.431, 9.645, 11.311], [0.506, 9.118, 12.858], [5.254, 1.338, 12.088], [1.106, 8.886, 6.033], [8.538, 6.078, 11.987], [4.436, 5.568, 5.635], [0.708, 10.421, 5.573], [0.548, 2.85, 9.799], [4.964, 9.688, 5.633], [10.241, 6.297, 6.428], [1.336, 2.779, 5.53], [6.503, 9.476, 11.133], [4.402, 5.136, 11.189], [9.675, 1.595, 11.647], [3.056, 2.886, 12.968], [9.432, 0.255, 10.739], [0.804, 6.267, 11.306], [9.524, 5.042, 9.868], [2.011, 4.146, 6.163], [7.896, 10.256, 10.865], [1.316, 8.785, 7.66], [4.153, 4.334, 8.114], [1.713, 2.478, 12.136], [5.995, 3.208, 6.105], [0.04, 7.7, 5.65], [4.352, 5.691, 7.255], [9.996, 8.124, 13.58], [0.949, 10.195, 13.937], [7.597, 3.036, 6.0], [9.241, 5.176, 5.761], [3.102, 10.159, 9.282], [0.319, 2.723, 11.421], [7.191, 6.565, 11.22], [9.753, 3.099, 7.472], [6.721, 8.0, 11.736], [5.626, 4.54, 5.241], [3.855, 8.33, 7.555], [4.02, 8.399, 5.925], [4.667, 7.1, 5.189], [5.421, 1.825, 5.501], [1.115, 1.322, 7.681], [5.65, 9.476, 9.749], [2.792, 3.655, 7.516], [5.012, 0.698, 7.851], [2.661, 8.774, 8.577], [3.067, 4.83, 5.121], [3.965, 3.888, 12.042], [8.626, 5.834, 8.816], [5.393, 4.848, 16.203], [4.369, 2.086, 18.36], [2.006, 1.166, 23.485], [5.529, 7.379, 19.57], [3.781, 8.483, 19.308], [5.517, -0.539, 19.802], [7.256, 7.563, 23.058], [2.004, 4.977, 21.962], [0.255, 7.564, 23.06], [0.256, 2.313, 23.06], [7.256, 6.09, 21.67], [3.768, -0.641, 17.813], [0.255, 8.815, 21.476], [1.745, 7.192, 15.922], [0.256, 0.842, 21.67], [5.506, 6.418, 23.484], [0.256, 3.565, 21.477], [5.615, 5.868, 17.908], [9.003, 8.857, 23.431], [1.944, 7.443, 19.24], [2.008, 2.238, 19.543], [3.064, 4.426, 17.57], [9.004, 1.166, 23.484], [7.213, -0.73, 17.775], [3.756, 7.563, 23.061], [7.254, 0.841, 21.67], [5.559, 0.494, 17.828], [5.504, 4.977, 21.962], [7.616, 4.553, 17.788], [2.519, 1.402, 16.337], [5.412, 1.123, 15.962], [5.48, 4.512, 19.558], [2.005, 6.417, 23.486], [1.91, 4.783, 19.872], [5.504, -0.272, 21.959], [9.005, 6.416, 23.485], [7.16, 1.804, 18.136], [8.96, 7.444, 19.75], [3.753, 3.563, 21.479], [0.275, 8.628, 19.356], [7.255, 8.814, 21.474], [1.869, 6.208, 17.611], [3.753, 8.813, 21.477], [0.665, -0.681, 17.744], [2.003, 8.858, 23.434], [2.004, -0.272, 21.96], [0.255, 6.091, 21.671], [9.005, -0.272, 21.959], [5.505, 1.167, 23.485], [5.504, 3.609, 23.436], [3.905, 1.497, 12.97], [9.038, 4.73, 19.882], [7.255, 2.313, 23.06], [3.755, 0.841, 21.671], [9.089, -0.517, 19.692], [3.755, 6.09, 21.674], [7.253, 3.564, 21.477], [2.002, 3.608, 23.437], [7.446, 3.367, 19.365], [9.005, 4.978, 21.961], [7.189, 8.523, 19.354], [9.08, 2.248, 19.632], [0.2, 1.887, 17.834], [2.049, 0.763, 18.119], [3.505, 3.604, 19.382], [9.004, 3.606, 23.433], [2.038, -0.582, 19.866], [8.965, 0.705, 18.058], [5.506, 8.859, 23.433], [0.28, 3.375, 19.296], [8.999, 6.05, 18.317], [3.755, 2.313, 23.061], [0.351, 2.22, 15.098], [0.077, 8.798, 15.799], [9.272, 0.087, 16.178], [7.412, 0.054, 14.436], [7.745, 4.045, 15.108], [3.912, 6.966, 17.705], [7.259, 2.898, 10.053], [2.837, 3.557, 14.365], [7.272, 7.048, 17.704], [3.541, 9.809, 14.922], [0.173, 4.844, 17.792], [3.792, 6.284, 14.562], [10.322, 7.426, 17.611], [4.088, 2.912, 16.177]]}, "run_times": ["melt and quench of 2 cells with the learned potential PET-MAD, 64 runs (158 atoms): 3,027 to 5,849 s each on 4 vCPUs (AMD EPYC).", "r²SCAN relaxation, 123 runs (158 atoms): 144 to 1,060 s each on 16 vCPUs (AMD EPYC, Intel Xeon).", "HSE06 single point, 4 runs (158 atoms): 428 to 952 s each on 16 vCPUs (AMD EPYC, Intel Xeon)."]}